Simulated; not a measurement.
{"formula": "Y3Cu3Zn8", "space_group": "Immm", "property": "Bader charges", "method": {"name": "r²SCAN, with Bader's analysis of the density", "program": "our DFT code", "known_error": "In our tests on over 100 crystals, our DFT code's and VASP's mean charges of an element differed by 0.01 e in the median, and by about 0.3 e at most, in perchlorates, where our DFT code's match a calculation with all the electrons."}, "notes": ["Sites are numbered by element in the order of the structure's list, and are given only where an element's atoms differ by 0.05 e or more.", "A Bader charge is not an oxidation state: in a salt it's usually smaller, and in an alloy it also counts how the atoms share the space.", "Our own script averages the atoms' charges, and gives any maximum of the density on a bond between two like atoms of a non-metal or metalloid to those atoms.", "Electrons between the atoms, as in an electride, count as an atom's unless the density has a maximum there."], "structure": {"cell": {"a": 4.302, "b": 8.681, "c": 12.635}, "sites": [["Y", "2a", 0, 0, 0], ["Y", "4i", 0, 0, 0.2975], ["Cu", "2d", 0.5, 0, 0.5], ["Cu", "4h", 0, 0.1793, 0.5], ["Zn", "8l", 0, 0.2881, 0.1271], ["Zn", "8l", 0, 0.3562, 0.3413]], "relaxed_in": "r²SCAN", "starting_structure": "a calculated one from the Alexandria database"}, "values": {"mean_charges_e": {"Y": 1.64, "Cu": -0.38, "Zn": -0.47}, "charges_of_unlike_sites_e": {"Zn1": -0.4, "Zn2": -0.55}, "mean_basin_volumes_Å3": {"Y": 15.8, "Cu": 15.4, "Zn": 17.8}}, "ground_state": {"method": "r²SCAN", "program": "our DFT code", "energy_above_hull_meV_per_atom": 46, "magnetic_order": "none"}, "run_times": {"this_property": ["Our DFT code, r²SCAN single point with Bader charges (14 atoms, 400 k-points): 18 s on 16 vCPUs (AMD EPYC)."]}}